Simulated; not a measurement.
{"formula": "ScMgAl2", "space_group": "Cmcm", "property": "electric field gradients and quadrupole couplings", "method": {"name": "r²SCAN", "program": "dft", "known_error": "In our tests on 74 crystals, 83 quadrupole couplings of various elements lay typically 10% from the measured ones, and within 25% four times in five, though small ones can be far off."}, "notes": ["The gradients are for atoms at rest. Vzz is the tensor's principal value of largest size. A coupling is the size of eQVzz/h, for the isotope's tabulated quadrupole moment Q (Stone, IAEA, INDC(NDS)-0833, 2021)."], "caution": "Some of these results are doubtful; see the notes after them.", "structure": {"cell": {"a": 6.077, "b": 10.174, "c": 4.821}, "sites": [["Sc", "4c", 0, 0.1599, 0.25], ["Mg", "4c", 0, 0.6637, 0.25], ["Al", "8g", 0.2389, 0.4174, 0.25]], "relaxed_in": "r²SCAN", "starting_structure": "a calculated one from the Open Quantum Materials Database"}, "values": {"sites": {"Sc": {"Vzz_1e21_V_per_m2": 1.5, "asymmetry": 0.18, "isotope": "45Sc", "quadrupole_coupling_size_MHz": 7.99, "highest_NQR_line_MHz": 1.71}, "Mg": {"Vzz_1e21_V_per_m2": -0.41, "asymmetry": 0.84, "isotope": "25Mg", "quadrupole_coupling_size_MHz": 1.98, "highest_NQR_line_MHz": 0.538}, "Al": {"Vzz_1e21_V_per_m2": -1.14, "asymmetry": 0.54, "Vzz_axis": "towards a neighbouring Sc", "isotope": "27Al", "quadrupole_coupling_size_MHz": 4.03, "highest_NQR_line_MHz": 1.15}}}, "ground_state": {"method": "r²SCAN", "program": "dft", "energy_above_hull_meV_per_atom": 77, "magnetic_order": "none"}, "notes_on_the_results": {"notes": ["By Löwdin's projections, Al's p orbital along the axis of Vzz holds 0.96 electrons, and the two across it 0.86 each on average. These counts move charge from anions to cations, so they compare only between sites with like neighbours, and to about 0.03 electron. In our tests an imbalance of under 0.2 electron followed the gradient poorly.", "At Sc and Mg, a coarser mesh of k-points may change the gradient by up to a quarter, or by 0.04 × 10²¹ V/m² where it is small.", "Where the asymmetry is near 1, Vzz's sign and axis say little.", "The remaining notes are on the crystal's structure and ground state.", "Another structure of this formula, one from Alexandria in space group P4/mmm, lies 40 meV per atom below the crystal."]}, "run_times": {"this_property": ["r²SCAN single point with electric field gradients, 2 runs (8 atoms): 5 s (1,280 k-points) and 8 s (2,640 k-points) on 16 vCPUs (AMD EPYC).", "r²SCAN single point (8 atoms, 576 k-points): 13 s on 4 vCPUs (Intel Xeon).", "Together these used 4.3 vCPU-minutes."]}}